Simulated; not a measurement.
{"formula": "ZrFeNi", "space_group": "Imma", "property": "electric field gradients and quadrupole couplings", "method": {"name": "r²SCAN", "program": "our DFT code", "known_error": "In our tests on 74 crystals, none a known magnet or with a U, 83 quadrupole couplings lay typically 10% from the measured ones, but small ones can be far off, and in four salts with nearly degenerate d orbitals Fe's Mössbauer splittings were mostly 1.6 to 3 times too large."}, "notes": ["The gradients are for atoms at rest. Vzz is the tensor's principal value of largest size. A coupling is the size of eQVzz/h, for the isotope's tabulated quadrupole moment Q (Stone, IAEA, INDC(NDS)-0833, 2021).", "The gradient at Ni is less sure than the known error says. In our repeats of gradients over 0.3 × 10²¹ V/m² that passed our other checks, our DFT code's and VASP's sizes differed by over a quarter at 17 of 48 sites of Ni and 12 of 44 of Ir, against 4% of all others.", "The remaining notes are on the crystal's structure and ground state.", "r²SCAN puts the magnetic metals Cr, Fe and Co too low in energy beside many of their compounds, so one that has been made can seem unstable, most of all where that element is among its competing phases.", "r²SCAN can give a metal moments that are too large, or that the real one lacks, and can choose the wrong order."], "caution": "Some of these results are doubtful; see the notes after them.", "structure": {"cell": {"a": 4.886, "b": 5.003, "c": 7.05}, "sites": [["Zr", "4e", 0, 0.25, 0.622], ["Fe", "4c", 0.25, 0.25, 0.25], ["Ni", "4a", 0, 0, 0]], "relaxed_in": "r²SCAN", "starting_structure": "a calculated one from the Alexandria database"}, "values": {"sites": {"Zr": {"Vzz_1e21_V_per_m2": 0.89, "asymmetry": 0.87, "isotope": "91Zr", "quadrupole_coupling_size_MHz": 3.78, "highest_NQR_line_MHz": 1.02}, "Fe": {"Vzz_1e21_V_per_m2": -4.67, "asymmetry": 0.29}, "Ni": {"Vzz_1e21_V_per_m2": 2.56, "asymmetry": 0.18, "isotope": "61Ni", "quadrupole_coupling_size_MHz": 10.0, "highest_NQR_line_MHz": 5.04}}}, "ground_state": {"method": "r²SCAN", "program": "our DFT code", "energy_above_hull_meV_per_atom": 79, "magnetic_order": "antiferromagnetic"}, "notes_on_the_results": {"notes": ["By Löwdin's projections, Ni's d orbitals hold 8.76 electrons, and dxy + dx²−y² − (dxz + dyz)/2 − dz² is +0.03, with z along the axis of Vzz. These counts move charge from anions to cations, so they compare only between sites with like neighbours, and to about 0.03 electron. A positive imbalance makes Vzz more positive, but uneven p orbitals, which aren't counted, often outweigh it.", "At Zr and Fe, a coarser mesh of k-points may change the gradient by up to a quarter, or by 0.04 × 10²¹ V/m² where it is small.", "The gradients are those of the magnetic state, whose order, uneven filling of the orbitals or slight distortion can give a site a gradient or an asymmetry that the structure's symmetry forbids. Where it makes a site's atoms differ, the largest is given. Vzz runs from −1.27 to +2.56 at Ni. An NQR line leaves out the hyperfine field of that order, which would split it.", "Where the asymmetry is near 1, Vzz's sign and axis say little.", "The remaining notes are on the crystal's structure and ground state.", "In its magnetic order, a distortion strains the crystal by up to 0.3%, which is averaged out in the structure that is given."]}, "run_times": {"this_property": ["Our DFT code, r²SCAN single point with electric field gradients, 2 runs (12 atoms, spin-polarised): 36 s (500 k-points) and 63 s (1,183 k-points) on 16 vCPUs (AMD EPYC).", "Our DFT code, r²SCAN single point (12 atoms, 500 k-points, spin-polarised): 41 s on 16 vCPUs (AMD EPYC).", "Together these used 37 vCPU-minutes."]}}